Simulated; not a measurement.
{"formula": "BiPoI", "space_group": "P3m1", "property": "relaxed structure and formation energy", "method": {"name": "r²SCAN+rVV10", "program": "dft", "known_error": "On layered crystals in our tests, it missed measured formation enthalpies by 0.08 eV per atom and volumes by 1.9% on average."}, "notes": ["A learned potential took the relaxation's first steps, and DFT finished it. No distortion of lower symmetry was looked for, except any that an order of spins or orbitals brings, so the crystal may be unstable against one.", "The values with spin–orbit coupling rest on a further run, with no atom moved. All the others leave it out. In our tests on four compounds of Pb, formation energies lay 0.12 eV per atom below measured enthalpies on average without the coupling, and 0.03 below with it. The states at the Fermi level that it has with the coupling are averaged over about 0.1 eV.", "The hull is built from a list of measured and predicted phases of these elements, in the same method. Most of those were relaxed by a learned potential and then loosely by DFT, which in a few left the potential's cell as it was.", "Without spin–orbit coupling, which lowers free atoms of Tl, Pb, Bi and Po, the cohesive energy is too high.", "The density takes Po's mass number as 209.", "Nearly all the compounds of Po from which the hull is built are copies of like elements' compounds, so a missing competing phase is likelier than usual.", "Polonium has no stable isotope, so this crystal is radioactive.", "Without spin–orbit coupling, the gap in r²SCAN+rVV10 of a compound of Pb, Bi or Po can be far wider than the real one, as it is in PbTe and Bi₂Te₃.", "With spin–orbit coupling a gap in r²SCAN+rVV10 is usually too narrow, so it needn't be nearer the real one than the gap without."], "values": {"formation_energy_eV_per_atom": -0.361, "energy_above_hull_meV_per_atom": 0, "cohesive_energy_eV_per_atom": 2.51, "band_gap_eV": 0.97, "gap_is_direct": true, "least_direct_gap_eV": 0.97, "density_g_per_cm3": 7.69, "volume_Å3_per_atom": 39.21, "magnetic_order": "none", "formation_energy_with_spin_orbit_eV_per_atom": -0.286, "band_gap_with_spin_orbit_eV": 0.0, "states_at_fermi_level_with_spin_orbit_per_eV_per_atom": 0.03, "dimensions_of_bonding": 2, "is_polar": true, "nearest_neighbours_Å": {"Bi–Po": 3.11, "Bi–I": 3.31}, "neighbours": {"Bi": "3 Po at 3.11 Å and 3 I at 3.31 Å", "Po": "3 Bi at 3.11 Å", "I": "3 Bi at 3.31 Å [IBi₃ trigonal pyramid]"}, "lowest_mixture_of_other_formulas": [{"formula": "Bi3PoI7", "space_group": "P3m1", "share_of_atoms": 0.524, "formation_energy_eV_per_atom": -0.466, "structure_is_by_analogy": true}, {"formula": "Bi2Po3", "space_group": "R-3m", "share_of_atoms": 0.476, "formation_energy_eV_per_atom": -0.162, "structure_is_by_analogy": true}], "energy_above_that_mixture_meV_per_atom": -40}, "structure": {"cell": {"a": 4.413, "c": 6.976}, "sites": [["Bi", "1a", 0, 0, 0], ["Po", "1b", "1/3", "2/3", 0.2551], ["I", "1c", "2/3", "1/3", 0.6965]], "relaxed_in": "r²SCAN+rVV10", "before_relaxation": {"source": "a calculated one, made by putting other elements into a structure from the Materials Project or the Crystallography Open Database, with its cell estimated from like compounds, by learned potentials and a fit to DFT's volumes", "space_group": "P3m1", "cell": {"a": 4.437, "c": 7.182}, "sites": [["Bi", "1a", 0, 0, 0], ["Po", "1b", "1/3", "2/3", 0.2484], ["I", "1c", "2/3", "1/3", 0.705]]}}, "notes_on_the_results": {"notes": ["Through its 3 I, Bi shares corners with 6 Bi (Bi–I–Bi 84°). That count leaves out Po.", "The strongest bonds, judged by their lengths, form layers, and the shortest contact between those is Po–I at 4.00 Å.", "The formation energy is relative to rhombohedral Bi, simple cubic Po and solid I₂.", "Another structure of this formula, one built by analogy with a form of BiTeCl, in space group P6_3mc, lies 1 meV per atom above the crystal, which counts as a tie, and has nearly the same volume.", "The relaxed crystal is itself among the listed phases, one built by analogy with a form of BiTeI.", "No moments survive from a start with parallel spins.", "The band gap is direct, at A.", "With spin–orbit coupling it has no gap, as the valence and conduction bands overlap by at least 0.05 eV."]}, "run_times": {"relaxation_and_ground_state": ["r²SCAN+rVV10 single point, 2 runs (3 atoms): 6 s (144 k-points) and 21 s (100 k-points, spin-polarised) on 4 vCPUs (Intel Xeon 6975P-C).", "r²SCAN+rVV10 relaxation, 3 runs (3 atoms): from 49 s (240 k-points, 10 steps) to 2.1 min (450 k-points, 6 steps) on 4 vCPUs (Intel Xeon), summing to 4.0 min.", "r²SCAN+rVV10 single point with band energies, 4 runs (3 atoms, 240 k-points): from 5 s (bands at 3 k-points) to 15 s (bands at 141 k-points) on 4 vCPUs, summing to 35 s.", "r²SCAN+rVV10+SOC single point with band energies (3 atoms, 144 k-points, bands at 10 k-points): 89 s on 4 vCPUs (AMD EPYC 7R43).", "r²SCAN+rVV10+SOC single point with band energies (3 atoms, 144 k-points, with a search for the band edges over many further k-points): 29 s on 16 vCPUs (AMD EPYC).", "r²SCAN+rVV10+SOC single point with density of states (3 atoms, 1,521 k-points): 4.1 min on 4 vCPUs (Intel Xeon 6975P-C).", "Together these used 50 vCPU-minutes."]}}